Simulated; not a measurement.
{"material": "amorphous SiO₂/largely crystalline HfO₂ with an oxide layer of 50% B and 50% P", "family": "dipole layers between amorphous silica and largely crystalline hafnia", "design": {"dopant": "P", "codopant": "B", "share": 50}, "added_cations_1e14_per_cm2": {"B": 3.63, "P": 3.63}, "method": "Learned potentials made this structure. NEP89 quenched the two films, and PET-MAD relaxed them, and then, with every mass set to 25 u, melted the middle of the stack at 5000 K, held it at 3200 K for 4.5 ps, cooled it to 1400 K in 9 ps and then to 100 K, and relaxed it. r²SCAN at 500 eV (PAW, Γ point, dipole correction) then relaxed it for up to 12 steps, towards 0.12 eV/Å. Atoms tagged 0 stayed where the potentials put them, and those tagged 2 moved as one body. The undoped stacks' and crystalline oxides' values were calculated beforehand in the DFT code, with the same PAW files. A threshold shift is the vacuum step of a blank, which is the same stack with a layer of HfO₂, less this stack's. In trials with P alone, no chain of bonds joined the silica to the hafnia in 3 of 16 cells. The shift of such a cell is that of two separate faces with the oxide between them, and not of a bonded gate stack.", "check_against_measurements": "This method missed its check: for six elements, differences between mean shifts were 0.32 V off, where 0.25 was allowed and predicting no change gives 0.44. That supports a large change's direction, and not its size. The other quantities are unchecked. No measured shift was compared for B. No measured shift was compared for P.", "limits": "There is no silicon channel, gate metal or fixed charge, and the layer was put at the interface by hand. The potentials have no explicit long-range electrostatics. PET-MAD's energies favour large dipoles more than r²SCAN's do, so it probably exaggerates differences between layers. The slab's free faces can set its gap. The melt's height is fixed by an assumed volume for each oxide, which the added thickness mostly repeats.", "note": "This is one small glass. Its step scatters from glass to glass by 0.6 to 1.2 V, depending on the layer, so only the mean of many is a prediction. A state's shares are as the DFT code divides it among the atoms, and another division would give other shares.", "zero_of_the_shifts": "The blank only adds HfO₂ to HfO₂, which should shift nothing, yet its vacuum step lies 0.26 ± 0.05 V from that of the stack with no layer, for an unknown cause. So the zero of these shifts is unsure by about that much, and those from the blank were mostly more negative than the measured ones.", "threshold_shift_of_all_cells_V": {"mean": -0.343, "standard_error": 0.113, "cells": 126, "mean_from_the_stack_with_no_layer": -0.078}, "r2SCAN": {"vacuum_step_hafnia_less_silica_eV": -1.407, "slab_gap_eV": 3.584, "highest_filled_state_shares": {"Si": 0.07, "O": 0.93, "Hf": 0.0, "P": 0.0, "B": 0.0}, "lowest_empty_state_shares": {"Si": 0.0, "O": 0.39, "Hf": 0.61, "P": 0.0, "B": 0.0}, "threshold_shift_V": -0.568, "largest_force_left_eV_per_angstrom": 0.091, "dopants": {"B": {"effective_coordination_number": 2.7, "oxygen_bond_angstrom": 1.339, "share_of_its_oxygens_on_Si": 0.1, "share_of_its_oxygens_on_Hf": 0.5}, "P": {"effective_coordination_number": 3.95, "oxygen_bond_angstrom": 1.535, "share_of_its_oxygens_on_Si": 0.27, "share_of_its_oxygens_on_Hf": 0.47}}, "Si_O_Si_bridges": 44, "oxygens_on_one_Si": 7, "O_O_bonds": 0}, "structure_from_the_learned_potentials": {"cell_angstrom": [10.5, 10.5, 30.0], "elements": "Si Si O O O Si O Si Si O O Si O O Si O O O O O O Si O O Si Si Si Si O O O Si O O O O Si O Si O O O O O Si O O O Si O O Si O Si O O Si O O O Si O Si O O O O O Si O Si O O O O Hf O Hf O Hf O O Hf O Hf Hf O O Hf O O O Hf O Hf O Hf O O O Hf O Hf O Hf Hf O Hf O O O O O O O O O O O O Hf O O O O Hf Hf O O Hf O O O Hf Hf Hf O Hf O O Hf O O O O O P O B P B O O B O O O B O O O O P P O O O O", "tags": "011011000100011110110110101111011001110111111100100100111010000011000100212111112222122221121212211111221112212111212121221212121222212221112211111111111111111111111111", "positions_angstrom": [[5.265, 9.789, 6.477], [7.474, 5.823, 9.491], [0.248, 2.97, 13.587], [4.364, 3.748, 6.882], [0.14, 5.957, 11.349], [1.549, 3.867, 13.87], [2.082, 4.79, 7.533], [4.171, 7.804, 8.49], [0.012, 1.104, 7.204], [3.292, 9.101, 12.15], [4.382, 6.175, 8.21], [0.307, 8.926, 6.212], [2.952, 1.602, 7.687], [9.412, 0.966, 12.474], [0.209, 7.574, 11.041], [8.074, 3.212, 13.123], [7.256, 8.091, 15.168], [5.263, 8.869, 7.855], [9.983, 3.263, 11.238], [1.469, 7.647, 13.85], [6.665, 4.502, 9.003], [7.198, 8.247, 11.248], [1.812, 2.937, 9.4], [0.81, 10.486, 6.316], [10.262, 10.136, 12.912], [8.231, 9.89, 6.449], [3.22, 7.732, 11.298], [8.442, 8.145, 14.1], [5.37, 4.205, 12.97], [1.292, 0.212, 12.803], [0.596, 0.721, 8.702], [6.513, 3.026, 12.678], [2.653, 4.121, 12.695], [3.448, 6.298, 5.841], [4.139, 8.991, 5.551], [10.364, 8.781, 12.03], [2.71, 0.109, 12.032], [6.543, 2.824, 11.081], [2.056, 1.378, 9.02], [8.399, 5.185, 10.629], [9.481, 7.967, 10.009], [0.897, 5.264, 14.453], [6.698, 7.013, 10.313], [6.921, 9.705, 10.948], [9.919, 4.708, 10.554], [3.747, 0.969, 13.037], [1.498, 8.148, 5.421], [10.365, 4.466, 9.009], [9.51, 2.571, 12.623], [6.758, 9.815, 5.791], [2.825, 8.132, 7.632], [5.711, 3.509, 9.885], [8.307, 6.558, 8.302], [2.994, 7.885, 6.024], [4.188, 8.032, 10.05], [2.629, 0.659, 10.448], [4.05, 4.758, 12.095], [8.932, 0.849, 6.841], [1.752, 7.673, 10.596], [9.318, 9.075, 5.523], [3.603, 5.219, 7.102], [0.397, 2.699, 7.094], [4.455, 2.186, 7.489], [5.073, 0.924, 6.652], [4.417, 4.254, 10.577], [3.768, 6.377, 12.039], [5.297, 2.321, 8.888], [10.45, 8.149, 7.631], [1.056, 3.74, 8.202], [7.814, 7.723, 12.634], [9.045, 8.014, 8.46], [8.076, 9.159, 7.882], [2.146, 5.761, 24.519], [5.81, 4.738, 16.535], [9.142, 5.761, 24.515], [7.583, 0.185, 20.442], [8.057, 3.798, 18.045], [5.344, 8.829, 19.21], [4.404, 2.343, 18.432], [7.632, 3.359, 20.059], [9.135, 2.952, 24.575], [2.141, 0.51, 24.525], [0.393, 1.802, 24.153], [0.397, 0.549, 22.569], [7.505, 7.043, 20.754], [9.148, 9.64, 23.055], [9.147, 0.512, 24.527], [0.392, 3.275, 22.767], [3.894, 7.051, 24.151], [6.894, 1.535, 19.122], [1.577, 7.065, 20.55], [5.643, 8.201, 24.578], [0.346, 8.55, 20.149], [5.639, 0.51, 24.511], [5.345, 8.373, 15.873], [7.402, 0.544, 22.569], [2.145, 4.388, 23.048], [3.447, 4.677, 16.466], [5.498, 7.285, 20.745], [3.569, 8.112, 19.24], [7.11, 5.802, 17.57], [5.756, 3.585, 20.897], [9.139, 4.386, 23.049], [7.38, 5.797, 22.569], [0.368, 5.336, 20.37], [3.573, 6.533, 20.461], [2.218, 4.664, 20.961], [5.637, 4.391, 23.052], [2.146, 2.953, 24.576], [7.191, 5.536, 19.52], [2.144, 8.203, 24.577], [9.871, 2.708, 16.978], [2.347, 2.134, 20.688], [8.922, 1.834, 20.612], [7.398, 8.521, 22.766], [9.106, 4.457, 20.997], [5.639, 5.759, 24.53], [9.362, 9.765, 20.963], [3.882, 0.542, 22.564], [0.428, 5.822, 18.345], [5.645, 9.632, 23.048], [5.636, 2.951, 24.576], [1.588, 9.971, 20.741], [3.895, 8.517, 22.758], [3.4, 8.932, 16.092], [3.889, 1.802, 24.145], [5.73, 1.488, 17.296], [3.891, 3.265, 22.75], [5.689, 10.04, 20.865], [7.393, 7.05, 24.153], [0.397, 8.521, 22.756], [0.398, 5.798, 22.564], [7.386, 3.271, 22.756], [0.64, 1.32, 20.616], [0.397, 7.055, 24.147], [2.146, 9.639, 23.05], [3.898, 5.794, 22.567], [3.886, 3.294, 20.073], [1.382, 10.419, 15.874], [4.686, 1.492, 15.436], [7.389, 1.804, 24.147], [9.149, 8.201, 24.579], [1.83, 3.21, 17.431], [9.521, 7.012, 20.554], [4.649, 6.53, 15.492], [5.98, 7.437, 17.668], [0.578, 6.772, 14.602], [5.326, 9.874, 14.299], [8.454, 2.804, 17.154], [0.527, 2.606, 18.022], [2.565, 3.682, 16.32], [5.559, 10.006, 17.469], [8.924, 6.594, 17.091], [2.355, 9.673, 15.974], [9.543, 6.902, 14.36], [0.003, 8.299, 18.155], [7.566, 2.039, 16.539], [4.628, 5.326, 16.118], [9.327, 9.522, 14.125], [0.644, 1.167, 18.509], [4.058, 5.109, 19.273], [2.27, 3.15, 15.112], [10.36, 6.933, 17.483], [4.929, 0.816, 14.08], [7.464, 8.726, 19.614], [0.738, 7.015, 16.181], [0.272, 3.391, 19.323], [6.079, 1.627, 13.41]]}, "structure_after_r2SCAN": {"cell_angstrom": [10.5, 10.5, 30.0], "elements": "Si Si O O O Si O Si Si O O Si O O Si O O O O O O Si O O Si Si Si Si O O O Si O O O O Si O Si O O O O O Si O O O Si O O Si O Si O O Si O O O Si O Si O O O O O Si O Si O O O O Hf O Hf O Hf O O Hf O Hf Hf O O Hf O O O Hf O Hf O Hf O O O Hf O Hf O Hf Hf O Hf O O O O O O O O O O O O Hf O O O O Hf Hf O O Hf O O O Hf Hf Hf O Hf O O Hf O O O O O P O B P B O O B O O O B O O O O P P O O O O", "tags": "011011000100011110110110101111011001110111111100100100111010000011000100212111112222122221121212211111221112212111212121221212121222212221112211111111111111111111111111", "positions_angstrom": [[5.265, 9.789, 6.477], [7.485, 5.814, 9.491], [0.321, 3.054, 13.612], [4.364, 3.748, 6.882], [0.15, 6.002, 11.329], [1.664, 3.894, 13.833], [2.082, 4.79, 7.533], [4.171, 7.804, 8.49], [0.012, 1.104, 7.204], [3.351, 9.14, 12.141], [4.382, 6.175, 8.21], [0.307, 8.926, 6.212], [2.952, 1.602, 7.687], [9.46, 1.037, 12.573], [0.236, 7.626, 11.037], [8.155, 3.338, 13.104], [7.44, 7.929, 15.208], [5.263, 8.869, 7.855], [10.059, 3.3, 11.257], [1.554, 7.511, 13.426], [6.665, 4.502, 9.003], [7.2, 8.228, 11.273], [1.81, 2.936, 9.397], [0.81, 10.486, 6.316], [10.331, 10.194, 12.917], [8.231, 9.89, 6.449], [3.237, 7.763, 11.302], [8.576, 8.092, 14.074], [5.442, 4.276, 12.918], [1.357, 0.277, 12.751], [0.596, 0.721, 8.702], [6.614, 3.133, 12.617], [2.699, 4.17, 12.61], [3.448, 6.298, 5.841], [4.139, 8.991, 5.551], [10.383, 8.901, 11.948], [2.783, 0.146, 12.004], [6.629, 2.885, 11.033], [2.056, 1.378, 9.02], [8.416, 5.176, 10.624], [9.489, 7.967, 10.003], [1.099, 5.29, 14.525], [6.712, 6.99, 10.339], [6.854, 9.677, 11.012], [9.946, 4.736, 10.553], [3.852, 1.002, 12.995], [1.498, 8.148, 5.421], [10.365, 4.466, 9.009], [9.582, 2.645, 12.654], [6.758, 9.815, 5.791], [2.825, 8.132, 7.632], [5.727, 3.511, 9.865], [8.307, 6.558, 8.302], [2.994, 7.885, 6.024], [4.197, 8.05, 10.041], [2.68, 0.678, 10.423], [4.107, 4.802, 12.05], [8.932, 0.849, 6.841], [1.778, 7.714, 10.578], [9.318, 9.075, 5.523], [3.603, 5.219, 7.102], [0.397, 2.699, 7.094], [4.455, 2.186, 7.489], [5.073, 0.924, 6.652], [4.438, 4.254, 10.548], [3.847, 6.415, 12.012], [5.297, 2.321, 8.888], [10.45, 8.149, 7.631], [1.056, 3.74, 8.202], [7.894, 7.706, 12.63], [9.045, 8.014, 8.46], [8.076, 9.159, 7.882], [2.575, 6.187, 24.268], [6.158, 5.118, 16.256], [9.571, 6.187, 24.265], [8.021, 0.602, 20.195], [8.418, 4.198, 17.695], [5.742, 9.225, 19.054], [4.831, 2.704, 18.2], [8.048, 3.805, 19.735], [9.564, 3.378, 24.324], [2.57, 0.937, 24.274], [0.822, 2.229, 23.902], [0.826, 0.975, 22.319], [7.949, 7.389, 20.457], [9.577, 10.066, 22.805], [9.576, 0.938, 24.276], [0.821, 3.701, 22.516], [4.323, 7.477, 23.901], [7.335, 1.924, 18.838], [2.012, 7.468, 20.353], [6.072, 8.627, 24.328], [0.833, 8.978, 19.917], [6.068, 0.936, 24.261], [5.478, 8.628, 15.806], [7.831, 0.97, 22.318], [2.574, 4.814, 22.797], [3.824, 4.759, 16.129], [5.927, 7.656, 20.52], [3.958, 8.524, 19.046], [7.475, 6.276, 17.181], [6.191, 4.015, 20.608], [9.568, 4.812, 22.799], [7.809, 6.223, 22.318], [0.784, 5.755, 20.128], [3.996, 6.915, 20.211], [2.633, 5.065, 20.707], [6.066, 4.817, 22.801], [2.575, 3.379, 24.325], [7.625, 5.964, 19.15], [2.573, 8.629, 24.326], [10.232, 3.03, 16.732], [2.728, 2.549, 20.4], [9.304, 2.281, 20.386], [7.827, 8.947, 22.516], [9.485, 4.929, 20.735], [6.068, 6.185, 24.279], [9.828, 10.222, 20.689], [4.311, 0.968, 22.313], [0.921, 6.204, 18.102], [6.074, 10.058, 22.797], [6.065, 3.377, 24.325], [2.05, 10.393, 20.537], [4.324, 8.944, 22.508], [3.586, 9.31, 16.041], [4.318, 2.228, 23.894], [6.121, 1.799, 17.078], [4.32, 3.691, 22.5], [6.124, 10.477, 20.645], [7.822, 7.476, 23.902], [0.826, 8.947, 22.506], [0.827, 6.224, 22.314], [7.815, 3.697, 22.506], [1.021, 1.734, 20.398], [0.826, 7.481, 23.896], [2.574, 10.065, 22.799], [4.327, 6.22, 22.317], [4.294, 3.693, 19.813], [1.42, 10.477, 15.522], [4.904, 1.622, 15.305], [7.818, 2.231, 23.897], [9.578, 8.627, 24.328], [2.188, 3.505, 17.29], [9.972, 7.456, 20.279], [4.738, 6.835, 15.412], [6.237, 7.764, 17.547], [0.764, 6.793, 14.421], [5.549, 9.974, 14.18], [8.8, 3.168, 16.852], [0.844, 2.937, 17.816], [2.893, 3.814, 16.119], [5.909, 10.33, 17.278], [9.359, 7.08, 17.006], [2.472, 9.901, 15.79], [9.712, 6.864, 14.269], [0.602, 8.69, 17.906], [7.918, 2.39, 16.233], [4.91, 5.582, 15.913], [9.428, 9.486, 14.121], [0.948, 1.495, 18.302], [4.443, 5.489, 18.994], [2.487, 3.17, 14.998], [10.828, 7.331, 17.276], [5.09, 0.907, 13.967], [7.878, 9.123, 19.395], [1.077, 7.34, 15.881], [0.574, 3.764, 19.083], [6.212, 1.686, 13.249]]}, "run_times": ["melt and quench of 2 cells with the learned potential PET-MAD, 64 runs (168 atoms): 2,124 to 6,098 s each on 4 vCPUs (AMD EPYC, Intel Xeon).", "r²SCAN relaxation, 128 runs (168 atoms): 118 to 1,279 s each on 16 vCPUs (AMD EPYC, Intel Xeon).", "HSE06 single point, 4 runs (168 atoms): 417 to 1,063 s each on 16 vCPUs (AMD EPYC, Intel Xeon)."]}